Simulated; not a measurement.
{"formula": "Ti3Nb2Pt", "space_group": "Cmmm", "property": "relaxed structure and formation energy", "method": {"name": "r²SCAN", "program": "dft", "known_error": "On alloys and other crystals with few anions or none in our tests, it missed measured formation enthalpies by 0.05 eV per atom and volumes by 1.5% on average. Its competing phases and elements may have used any of our builds. Put on one zero, their energies agreed within 0.13 meV per atom in nine of ten, but about one magnetic run in fifty ended in another state."}, "notes": ["A learned potential took the relaxation's first steps, and DFT finished it. No distortion of lower symmetry was looked for, except any that an order of spins or orbitals brings, so the crystal may be unstable against one.", "The values with spin–orbit coupling rest on a further run, with no atom moved. All the others leave it out.", "The hull is built from a list of measured and predicted phases of these elements, in the same method. Most of those were relaxed by a learned potential and then loosely by DFT, which in a few left the potential's cell as it was.", "In our tests the cohesive energies of 22 transition metals missed by 0.4 eV per atom on average, and a compound carries its elements' errors in proportion.", "The states at the Fermi level are averaged over about 0.1 eV.", "A label such as Ti1 counts that element's sites, in the structure's order.", "The formation energy is relative to ω-Ti (lower in r²SCAN than its usual form), bcc Nb and fcc Pt.", "Our list of phases has no other structure of this formula, so none was compared."], "values": {"formation_energy_eV_per_atom": -0.369, "energy_above_hull_meV_per_atom": 94, "cohesive_energy_eV_per_atom": 5.8, "band_gap_eV": 0.0, "states_at_fermi_level_per_eV_per_atom": 1.06, "unenhanced_sommerfeld_coefficient_mJ_per_K2_per_mol_of_atoms": 2.49, "density_g_per_cm3": 8.81, "volume_Å3_per_atom": 16.47, "magnetic_order": "none", "formation_energy_with_spin_orbit_eV_per_atom": -0.369, "band_gap_with_spin_orbit_eV": 0.0, "states_at_fermi_level_with_spin_orbit_per_eV_per_atom": 1.06, "dimensions_of_bonding": 3, "is_polar": false, "nearest_neighbours_Å": {"Ti–Nb": 2.74, "Ti–Pt": 2.74}, "neighbours": {"Ti1": "6 Nb (2 at 2.74, 2 at 2.80 and 2 at 2.82 Å), 2 Pt at 2.76 Å and 6 Ti (1 at 3.16, 4 at 3.19 and 1 at 3.38 Å)", "Ti2": "3 Pt (1 at 2.74 and 2 at 2.75 Å), 5 Nb (1 at 2.78, 3 at 2.79 and 1 at 2.83 Å) and 6 Ti at 3.13 to 3.35 Å", "Nb1": "8 Ti (4 at 2.80 and 4 at 2.83 Å) and 6 Nb (4 at 3.18 and 2 at 3.27 Å)", "Nb2": "8 Ti (4 at 2.74 and 4 at 2.79 Å), 4 Pt at 3.18 Å and 2 Nb at 3.27 Å", "Nb3": "8 Ti (2 at 2.78, 4 at 2.79 and 2 at 2.82 Å), 4 Nb (2 at 3.16 and 2 at 3.18 Å) and 2 Pt at 3.27 Å", "Pt": "8 Ti (2 at 2.74, 4 at 2.75 and 2 at 2.76 Å), 2 Pt at 3.16 Å and 4 Nb (2 at 3.18 and 2 at 3.27 Å)"}, "lowest_mixture_of_other_formulas": [{"formula": "Ti3Pt", "space_group": "Pm-3n", "share_of_atoms": 0.667, "formation_energy_eV_per_atom": -0.694, "structure_is_from": "the Materials Project"}, {"formula": "Nb", "share_of_atoms": 0.333}], "energy_above_that_mixture_meV_per_atom": 94}, "structure": {"cell": {"a": 4.468, "b": 13.519, "c": 6.546}, "sites": [["Ti", "4k", 0, 0, 0.2582], ["Ti", "8n", 0, 0.3313, 0.2556], ["Nb", "2b", 0.5, 0, 0], ["Nb", "2c", 0.5, 0, 0.5], ["Nb", "4i", 0, 0.1672, 0], ["Pt", "4j", 0, 0.1672, 0.5]], "relaxed_in": "r²SCAN", "before_relaxation": {"source": "a calculated one from the Alexandria database", "space_group": "Cmmm", "cell": {"a": 4.502, "b": 13.604, "c": 6.517}, "sites": [["Ti", "4k", 0, 0, 0.2558], ["Ti", "8n", 0, 0.3313, 0.2538], ["Nb", "2b", 0.5, 0, 0], ["Nb", "2c", 0.5, 0, 0.5], ["Nb", "4i", 0, 0.1672, 0], ["Pt", "4j", 0, 0.1667, 0.5]]}}, "notes_on_the_results": {"notes": ["No lower state came from starting with parallel or opposed spins."]}, "run_times": {"relaxation_and_ground_state": ["The learned potential PET-MAD, first guess at the structure, which DFT may not use (12 atoms): 9 s on 4 vCPUs (Intel Xeon).", "r²SCAN single point, 16 runs (12 atoms): from 9 s (160 k-points, light settings) to 29 s (160 k-points, spin-polarised, light settings) on 4 vCPUs (AMD EPYC), summing to 5.0 min.", "r²SCAN single point, 4 runs: from 7 s (12 atoms, 480 k-points) to 31 s (12 atoms, 160 k-points, spin-polarised, light settings) on 16 vCPUs, summing to 81 s.", "r²SCAN relaxation (12 atoms, 192 k-points, 6 steps): 15 s on 16 vCPUs (AMD EPYC).", "r²SCAN single point with band energies (12 atoms, 216 k-points, bands at 214 k-points): 10 s on 16 vCPUs (AMD EPYC).", "r²SCAN single point with density of states (12 atoms, 135 k-points, 1,080-point k-mesh for the density of states): 10 s on 16 vCPUs (Intel Xeon).", "r²SCAN+SOC single point with density of states (12 atoms, 135 k-points, 1,080-point k-mesh for the density of states): 55 s on 16 vCPUs (Intel Xeon).", "Together these used 66 vCPU-minutes."]}}